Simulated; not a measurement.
{"formula": "TaMn3Ni12", "space_group": "P4/mmm", "property": "magnetic ground state among collinear orders", "method": {"name": "r²SCAN", "program": "dft", "known_error": "On metals of V to Ni other than oxides and halides in our tests, it told rightly whether a magnet has a net moment or is an antiferromagnet in 82 of 96, made strong magnets' net moments 14% too large on average, and gave moments to 13 of 22 that have no magnetic order. Its competing phases and elements may have used any of our builds. Put on one zero, their energies agreed within 0.13 meV per atom in nine of ten, but about one magnetic run in fifty ended in another state."}, "notes": ["The moments are spins alone, and a site's is that within a sphere whose radius is about 0.4 of its atom's shortest bond.", "A label such as Mn1 counts that element's sites, in the structure's order.", "The values with spin–orbit coupling rest on a further run, with no atom moved and the spins started along c. All the others leave it out.", "Moments that are too large can reverse the polarisation's sign, as they do in iron.", "In our tests r²SCAN made most magnetic metals' net moments too large, a few by over half. A weak moment can be several times too large, and even a large one may not be real."], "caution": "Some of these results are doubtful; see the notes after them.", "values": {"magnetic_order": "ferromagnetic", "kind_of_order_is_decided_in_this_method": false, "net_moment_μB_per_formula_unit": 16.38, "magnetisation_T": 1.05, "site_moments_μB": {"Ta": -0.06, "Mn1": 3.55, "Mn2": 3.64, "Ni2": 0.75, "Ni3": 0.66, "Ni4": 0.28, "Ni5": 0.75}, "spin_polarisation_at_fermi_level_percent": -9, "with_spin_orbit": {"sizes_of_spin_moments_μB": {"Mn": 3.61, "Ni": {"from": 0.0, "to": 0.76}}, "net_spin_moment_μB_per_formula_unit": 16.4}, "without_it_on_the_same_k_points": {"sizes_of_spin_moments_μB": {"Mn": 3.61, "Ni": {"from": 0.0, "to": 0.76}}, "net_spin_moment_μB_per_formula_unit": 16.42}, "list_of_orders": [{"order": "parallel spins", "energy_meV_per_magnetic_atom": 0}, {"order": "spins opposed in none of the Mn1–Mn2 pairs at 3.48 Å, none of the Mn1–Mn1 pairs at 3.58 Å and all of the Mn2–Mn2 pairs at 7.27 Å", "energy_meV_per_magnetic_atom": 0.3}, {"order": "spins opposed in half of the Mn1–Mn2 pairs at 3.48 Å, none of the Mn1–Mn1 pairs at 3.58 Å and all of the Mn2–Mn2 pairs at 7.27 Å", "energy_meV_per_magnetic_atom": 41}, {"order": "spins opposed in all of the Mn1–Mn2 pairs at 3.48 Å, none of the Mn1–Mn1 pairs at 3.58 Å and none of the Mn2–Mn2 pairs at 7.27 Å", "energy_meV_per_magnetic_atom": 71}]}, "structure": {"cell": {"a": 3.581, "c": 14.233}, "sites": [["Ta", "1a", 0, 0, 0], ["Mn", "1b", 0, 0, 0.5], ["Mn", "2g", 0, 0, 0.2555], ["Ni", "1c", 0.5, 0.5, 0], ["Ni", "1d", 0.5, 0.5, 0.5], ["Ni", "2h", 0.5, 0.5, 0.2512], ["Ni", "4i", 0, 0.5, 0.1277], ["Ni", "4i", 0, 0.5, 0.3768]], "relaxed_in": "r²SCAN", "starting_structure": "a calculated one from the Alexandria database"}, "ground_state": {"method": "r²SCAN", "program": "dft", "energy_above_hull_meV_per_atom": 8}, "notes_on_the_results": {"notes": ["By their coarse meshes of k-points, the list's energies can be several meV off.", "The polarisation is averaged over about 0.1 eV, and is negative since it favours the minority spin.", "The magnetic order is undecided, since the lowest states are too close to rank with confidence. One of them has opposed spins and no net moment, and the values are for another.", "No state is clearly lower than this one, of those found from 16 collinear starts. The list's distances and energies, per magnetic atom, are from rougher runs with fewer k-points, on the structure relaxed from parallel spins. With the full k-points, and relaxed only where that promised a gain, the best other state lies 0.1 meV per magnetic atom lower. That is so slight that parallel spins are shown by convention. The list leaves out further states, from +53 up. The atoms that count as magnetic here are all of the Mn and 7/12 of the Ni."]}}